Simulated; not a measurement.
{"title": "A matched pair for the selective deposition of Mo: MoCl₅, with SiMe₃(NMe₂) as the inhibitor, on O-covered Ru and on SiO₂", "precursor": "MoCl₅ [molybdenum pentachloride]", "inhibitor": "SiMe₃(NMe₂) [(dimethylamino)trimethylsilane]", "co-reactant": "H₂ [hydrogen]", "series": ["Selective deposition: MoCl₅ [molybdenum pentachloride], after SiMe₃(NMe₂) [(dimethylamino)trimethylsilane], on two surfaces. The first is each member in turn, and the second is amorphous SiO₂ with 4.1 OH per nm²"], "method": "Plane-wave PAW DFT, on periodic slabs. Learned potentials quenched any glass and proposed the poses and paths, and r²SCAN+rVV10 refined the lowest, so it gives the structures, bond lengths and charges. The other functionals' energies are single points on those structures, with hybrids only where the slab has a gap. A lower pose or path may exist, and only a few sorts of first reaction were searched. On a layer those were up to three sorts at what is left of the surface, and one attack on the inhibitor.", "known_errors": "Such calculations failed our test of whether they predict a measured selectivity. A kinetic rule, which we fixed beforehand, turned their energies into a call of growth on one surface, on the other, or with no selectivity. It was right for 22 of 50 published cases (44%), where always saying “no selectivity” is right for 25. Of the 25 selective cases it got 6 and had 3 backwards, and it called 9 of the other 25 selective. Where all the functionals agreed it was right for 19 of 38. On 24 further cases it got 11, as does that same guess. This tests the slabs, the energies and that rule together, and says nothing of any one energy's accuracy. The simpler comparisons of rates that are given here weren't tested themselves, and neither they nor the methods' agreement should be read as a forecast of whether or where a film grows. Each surface is one small, ideal patch, which is taken to stay as it is. A rate is that of the most reactive site that was found, however scarce, so a face with few such sites can seem as reactive as one with many. Steps, grain boundaries, dirt, later reactions, the precursor's decomposition in the gas and the growth of nuclei are left out, so a ratio of first steps' rates isn't a film's selectivity. This method's transition states missed our check against measurements: r²SCAN+rVV10 put 18 of 19, mostly of small molecules on silicon and metals, lower against the gas than experiments do, and was off by 0.38 eV on average (76% of their mean size, or 3.7 decades in a rate at 250 °C), and rev-vdW-DF2 by 0.30 eV (59%). A second check judged r²SCAN+rVV10's mean errors by pass marks that we fixed beforehand. Its measurements are mostly of small molecules, and its desorptions mostly of weakly bound ones, near 200 K. The 55 free-energy barriers to desorption from metals were 22% off, mostly too high, which passes, but is no better than guessing one value for all (rev-vdW-DF2 was 30% off, mostly too low, and misses). Without Au and Ag r²SCAN+rVV10's error is 32%, which would miss. The 31 on bare oxides and graphite were 18% off, which passes (rev-vdW-DF2 was 29% off, and misses). The 20 prefactors of desorption were 1.5 decades off, mostly too high, which only just passes, but is no better than guessing one value for all. The 16 free-energy barriers to a first reaction on metals were 26% off, mostly too low, which misses (rev-vdW-DF2 was 26% off, mostly too low, and misses). The 14 free-energy barriers to a layer's decomposition on metals were 51% off, mostly too high, which misses, and is no better than guessing one value for all (rev-vdW-DF2 was 50% off, and misses). The worst was four times too high, in a perfect layer that left its fragments no free site, and 3 more layers gave no value. The 10 chances that a precursor reacts at a collision were 4.2 decades off, too high in 8, which misses, and is no better than guessing one value for all (rev-vdW-DF2 was 4.0 decades off, too high in 8, and misses). About half of those references are our estimates from the dose that saturates a face, whereas the calculation is for its best site. The 12 chances that H₂ or CH₄ reacts at a collision with a metal were 1.6 decades off, too high in 12, which passes (rev-vdW-DF2 was 1.0 decades off, too high in 10, and passes). The 43 full layers' densities were 27% off, which misses. On metals the outcome was right for 42 of 43 molecules that react on heating, and 18 of 27 that leave whole, which misses. Another 5 of its slowest cases hadn't ended. No rate was checked for a precursor of Mo, Ru or Hf, on a native oxide, or for any precursor on a layer. The SiO₂ slab isn't in its lowest form. The values here count from the slab as it was prepared, unless they say otherwise.", "definitions": "Energies are electronic ones, in eV, with no zero-point term. A binding energy, a top and a reaction energy count from the surface and the molecule apart, and are negative where they lie lower. A reaction's top is its highest saddle, or what stands in for one, and its products may lie higher still. Its barrier is that top above the whole molecule's bound state, as it's given. No barrier was searched between that state and the gas or a path's start, so the desorption barrier is taken as the binding's size. A reaction's values are those of the site where its path was followed, and its product may lie lower at another. A table of the fastest reaction's rates takes each method's own fastest at each temperature. But on a layer each reaction's way in from the gas was followed too, and gives the top where it's the harder step. A layer's loss counts from the intact layer, with any co-reactant apart. It's that of one of the better-held molecules, so a weaker one may go sooner, and the last ones later. A method that has no value for it is given r²SCAN+rVV10's in the fates. Those and the uptakes are a freshly dosed layer's, before any co-reactant. A star marks what is bound to the surface, and ·H a molecule or ligand that has taken up a hydrogen.", "rates": {"about": "Rates are by transition-state theory, from each named method's energies on r²SCAN+rVV10's structures, with a value for each temperature. The spread is the range of the methods' logarithms. rev-vdW-DF2 and optB88-vdW are close kin, so their agreement shows little. Gases are ideal, with their translation, rigid rotation, symmetry number and spin. Calculated vibrations are r²SCAN+rVV10's harmonic ones, of the whole molecule and of the surface's light atoms that it engages. A small imaginary one counts as real, and any under 50 cm⁻¹ is raised to that. Vibrations from the clean face are r²SCAN+rVV10's harmonic ones for the same sort of state without the inhibitor, so they leave out any entropy that crowding takes. Estimated vibrations come from a rule of ours, which turns a gas's rigid motions into soft vibrations and is fitted to calculated ones, so their prefactors are only typical ones. On 919 calculated states, most of them outside that fit, it misses the free energy's thermal part by 12% on average (about 13-fold in a rate at 280 °C), and by far more with bulky ligands, so it's shifted to match a like calculated state where there is one. Every site is taken to cover 0.2 nm², to match the calculated one, to ignore its neighbours and to trap each molecule that strikes it while it's empty. Desorption follows from that by detailed balance. “At once” marks a constant over kT/h, about 10¹³ s⁻¹, where this theory fails and no spread is given. A reaction's rate is how fast an unreacted site is converted for good, if that were its only reaction. A product can fall back until its by-product leaves, or until a further step uses it up, which is assumed to take a second. Only the time that a site spends unreacted is counted, so a rate can exceed that step's. A layer's group that leaves as a molecule counts as lost only once it's in the gas. An H atom that splits off an arriving molecule on a metal is assumed not to return. The rate includes the wait for a molecule, so it can't exceed the collisions, and methods that all reach that limit may still differ on the barrier. Tunnelling, other conformers and a weakly bound molecule's free gliding are left out, so the spread isn't the whole error. These are single steps on an ideal face, and not rates of growth.", "celsius": [250, 400, 550], "pressures_Pa": {"precursor": 10, "inhibitor": 100, "co-reactant": 100}}, "surfaces": {"O-covered Ru": {"is": "Ru(0001), with a quarter layer of O in hcp hollows (2×2)", "work_function_eV": {"r²SCAN+rVV10": 5.29}}, "SiO₂": {"is": "amorphous SiO₂ with 4.1 OH per nm²", "note": "This is one patch of 1.5 nm² of one glass, whose sites differ from each other and from other patches'. It has strained small rings, and hollows about 5 Å deep.", "slab's_band_edges_from_the_vacuum_eV": {"r²SCAN+rVV10": {"highest_filled": -8.15, "lowest_empty": -1.93}, "HSE06-D3(BJ)": {"highest_filled": -9.09, "lowest_empty": -1.75}}}}, "precursor_on_the_clean_surfaces": {"O-covered Ru": {"cell": "1.01 nm², 68 atoms before the gas, 3×3 k-points and 540 eV", "whole_molecule": {"held_by": "1 bond between its Mo and the face's O, 1 bond between its Mo and the face's Ru and 4 bonds between its Cl and the face's Ru", "shortest_distances_Å": {"its Mo to the face's O": 2.06, "its Mo to the face's Ru": 2.78, "its Cl to the face's Ru": 2.43}, "its_most_stretched_bond": "Mo–Cl, by 14%", "bader_charge_of_the_bound_molecule_e": -0.64, "binding_energy_eV": {"r²SCAN+rVV10": -4.25, "rev-vdW-DF2": -3.58, "optB88-vdW": -3.58, "spread": "0.67 eV (16%)"}, "vibrations": "calculated", "desorption": {"log10_prefactor_per_second_at_400_C": 18.2, "log10_rate_constant_per_second": {"r²SCAN+rVV10": [-21.4, -12.6, -7.0], "rev-vdW-DF2": [-14.9, -7.5, -2.9], "optB88-vdW": [-14.9, -7.5, -2.8], "spread": [6.5, 5.1, 4.2]}}}, "fastest_reaction_by_r²SCAN+rVV10_at_400_C": {"equation": "MoCl₅ → MoCl₄* + Cl*", "doubts": ["Some of these results are doubtful; see the notes after them."], "sort": "scission of its Mo–Cl bond", "lengths_at_its_top_Å": {"Mo–Cl, parting": 2.97}, "bader_charge_of_the_gas's_atoms_at_its_end_e": -0.72, "barrier_eV": {"r²SCAN+rVV10": 0.04, "rev-vdW-DF2": 0.09, "optB88-vdW": 0.09, "spread": "0.05 eV"}, "top_eV": {"r²SCAN+rVV10": -4.21, "rev-vdW-DF2": -3.49, "optB88-vdW": -3.49, "spread": "0.72 eV (17%)"}, "reaction_energy_eV": {"r²SCAN+rVV10": -4.85, "rev-vdW-DF2": -4.0, "optB88-vdW": -3.94, "spread": "0.91 eV (19%)"}, "vibrations": "calculated", "log10_prefactor_per_second_at_400_C": 12.7, "notes_on_the_results": {"doubts": ["Its reaction energy is that of a lower form of the product, to which no way was calculated."]}}, "log10_rate_of_the_fastest_reaction_per_site_per_second": {"r²SCAN+rVV10": [4.1, 4.0, 3.6], "rev-vdW-DF2": [3.9, 3.2, 2.7], "optB88-vdW": [3.6, 2.9, 2.4], "spread": [0.5, 1.1, 1.2]}}, "SiO₂": {"cell": "1.45 nm², 101 atoms before the gas, 1×1 k-points and 540 eV", "whole_molecule": {"held_by": "1 bond between its Mo and the face's O and 1 hydrogen bond between its Cl and the face's H", "shortest_distances_Å": {"its Mo to the face's O": 2.28, "its Cl to the face's H": 2.11}, "bader_charge_of_the_bound_molecule_e": -0.04, "binding_energy_eV": {"r²SCAN+rVV10": -1.08, "rev-vdW-DF2": -0.9, "optB88-vdW": -1.18, "HSE06-D3(BJ)": -1.15, "spread": "0.28 eV (26%)"}, "vibrations": "calculated", "desorption": {"log10_prefactor_per_second_at_400_C": 17.6, "log10_rate_constant_per_second": {"r²SCAN+rVV10": [8.3, 10.4, 11.7], "rev-vdW-DF2": [10.0, 11.7, 12.8], "optB88-vdW": [7.4, 9.7, 11.1], "HSE06-D3(BJ)": [7.6, 9.9, 11.3], "spread": [2.6, 2.0, 1.7]}}}, "fastest_reaction_by_r²SCAN+rVV10_at_400_C": {"equation": "O–H* + MoCl₅ → O–MoCl₄* + HCl", "doubts": ["Some of these results are doubtful; see the notes after them."], "sort": "exchange of its Cl with the face's O–H", "lengths_at_its_top_Å": {"O–H, parting": 1.83, "H–Cl, forming": 1.31, "Mo–O, forming": 1.96}, "barrier_eV": {"r²SCAN+rVV10": 0.66, "rev-vdW-DF2": 0.6, "optB88-vdW": 0.56, "HSE06-D3(BJ)": 0.64, "spread": "0.10 eV (15%)"}, "top_eV": {"r²SCAN+rVV10": -0.41, "rev-vdW-DF2": -0.31, "optB88-vdW": -0.62, "HSE06-D3(BJ)": -0.51, "spread": "0.31 eV (76%)"}, "reaction_energy_with_the_by_product_in_the_gas_eV": {"r²SCAN+rVV10": -0.2, "rev-vdW-DF2": -0.15, "optB88-vdW": -0.4, "HSE06-D3(BJ)": -0.35, "spread": "0.25 eV (125%)"}, "the_same_with_the_product_settled_to_a_lower_form_which_the_rates_do_not_use_eV": {"r²SCAN+rVV10": -0.67, "rev-vdW-DF2": -0.5, "optB88-vdW": -0.65, "HSE06-D3(BJ)": -0.72, "spread": "0.22 eV (33%)"}, "desorption_barrier_of_the_by_product_eV": {"r²SCAN+rVV10": 0.34, "rev-vdW-DF2": 0.31, "optB88-vdW": 0.4, "HSE06-D3(BJ)": 0.37, "spread": "0.09 eV (26%)"}, "vibrations": "calculated", "log10_prefactor_per_second_at_400_C": 13.3, "notes_on_the_results": {"doubts": ["Another proposed path, which might be lower, came to nothing in DFT."]}}, "log10_rate_of_the_fastest_reaction_per_site_per_second": {"r²SCAN+rVV10": [3.1, 2.3, 1.8], "rev-vdW-DF2": [2.2, 1.6, 1.2], "optB88-vdW": [4.1, 3.7, 3.1], "HSE06-D3(BJ)": [3.8, 3.0, 2.4], "spread": [1.9, 2.1, 1.9]}, "other_reactions": [{"equation": "MoCl₅ → MoCl₄* + Cl*", "no_result": "DFT followed it, but its top, its product or its rate was unsound, so its values are left out. As calculated it wasn't clearly faster than those that are given, though it might be."}]}}, "inhibitor_on_the_clean_surfaces": {"O-covered Ru": {"cell": "1.01 nm², 68 atoms before the gas, 3×3 k-points and 540 eV", "whole_molecule": {"held_by": "no bond or hydrogen bond, going by distances", "shortest_distances_Å": {"its H to the face's Ru": 2.05}, "bader_charge_of_the_bound_molecule_e": 0.13, "binding_energy_eV": {"r²SCAN+rVV10": -1.21, "rev-vdW-DF2": -0.91, "optB88-vdW": -1.03, "spread": "0.30 eV (25%)"}, "vibrations": "calculated", "desorption": {"log10_prefactor_per_second_at_400_C": 18.3, "log10_rate_constant_per_second": {"r²SCAN+rVV10": [7.7, 10.1, 11.5], "rev-vdW-DF2": [10.6, 12.3, "at once"], "optB88-vdW": [9.3, 11.4, 12.6], "spread": [2.9, 2.2, null]}}}, "fastest_reaction_by_r²SCAN+rVV10_at_400_C": {"equation": "SiMe₃(NMe₂) → C₅H₁₄NSi* + H*, by C–H scission, on the face's metal atoms", "doubts": ["Some of these results are doubtful; see the notes after them."], "sort": "scission of one of its C–H bonds on the face's metal atoms", "lengths_at_its_top_Å": {"C–H, parting": 1.75}, "bader_charge_of_the_gas's_atoms_at_its_end_e": -0.01, "barrier_eV": {"r²SCAN+rVV10": 0.51, "rev-vdW-DF2": 0.36, "optB88-vdW": 0.42, "spread": "0.15 eV (29%)"}, "top_eV": {"r²SCAN+rVV10": -0.7, "rev-vdW-DF2": -0.54, "optB88-vdW": -0.62, "spread": "0.16 eV (23%)"}, "vibrations": "calculated", "log10_prefactor_per_second_at_400_C": 14.0, "notes_on_the_results": {"doubts": ["By r²SCAN+rVV10 at 400 °C its H could return within a second, so its rate holds only if that H is carried off."]}}, "log10_rate_of_the_fastest_reaction_per_site_per_second": {"r²SCAN+rVV10": [5.3, 5.2, 4.8], "rev-vdW-DF2": [5.3, 4.7, 4.0], "optB88-vdW": [5.3, 5.0, 4.4], "spread": [0.0, 0.5, 0.8]}, "other_reactions": [{"equation": "SiMe₃(NMe₂) → SiMe₃* + NMe₂*", "doubts": ["Some of these results are doubtful; see the notes after them."], "r²SCAN+rVV10": {"top_eV": -0.62}, "notes_on_the_results": {"doubts": ["A stretch of its way has no located saddle, and a higher one may lie there.", "Its reaction energy is that of a lower form of the product, to which no way was calculated."]}}]}, "SiO₂": {"cell": "1.45 nm², 101 atoms before the gas, 1×1 k-points and 540 eV", "whole_molecule": {"held_by": "1 hydrogen bond between its N and the face's H", "shortest_distances_Å": {"its N to the face's H": 1.61}, "its_most_stretched_bond": "Si–N, by 3%", "bader_charge_of_the_bound_molecule_e": 0.12, "binding_energy_eV": {"r²SCAN+rVV10": -1.08, "rev-vdW-DF2": -1.06, "optB88-vdW": -1.3, "HSE06-D3(BJ)": -1.18, "ωB97M-V": -1.06, "spread": "0.24 eV (22%)"}, "vibrations": "calculated", "desorption": {"log10_prefactor_per_second_at_400_C": 18.2, "log10_rate_constant_per_second": {"r²SCAN+rVV10": [8.8, 10.9, 12.2], "rev-vdW-DF2": [9.0, 11.1, 12.4], "optB88-vdW": [6.7, 9.3, 10.9], "HSE06-D3(BJ)": [7.9, 10.2, 11.7], "ωB97M-V": [9.1, 11.1, 12.4], "spread": [2.4, 1.8, 1.5]}}}, "fastest_reaction_by_r²SCAN+rVV10_at_400_C": {"equation": "O–H* + SiMe₃(NMe₂) → O–SiMe₃* + HNMe₂", "doubts": ["Some of these results are doubtful; see the notes after them."], "sort": "exchange of its NMe₂ with the face's O–H", "lengths_at_its_top_Å": {"O–H, parting": 2.16, "H–N, forming": 1.02, "Si–O, forming": 1.93}, "barrier_eV": {"r²SCAN+rVV10": 0.45, "rev-vdW-DF2": 0.48, "optB88-vdW": 0.43, "HSE06-D3(BJ)": 0.54, "ωB97M-V": 0.38, "spread": "0.16 eV (36%)"}, "top_eV": {"r²SCAN+rVV10": -0.64, "rev-vdW-DF2": -0.59, "optB88-vdW": -0.87, "HSE06-D3(BJ)": -0.64, "ωB97M-V": -0.68, "spread": "0.28 eV (44%)"}, "reaction_energy_with_the_by_product_in_the_gas_eV": {"r²SCAN+rVV10": -0.99, "rev-vdW-DF2": -0.92, "optB88-vdW": -1.02, "HSE06-D3(BJ)": -1.01, "ωB97M-V": -1.0, "spread": "0.10 eV (10%)"}, "desorption_barrier_of_the_by_product_eV": {"r²SCAN+rVV10": 0.51, "rev-vdW-DF2": 0.47, "optB88-vdW": 0.66, "HSE06-D3(BJ)": 0.54, "ωB97M-V": 0.54, "spread": "0.19 eV (37%)"}, "vibrations": "calculated", "log10_prefactor_per_second_at_400_C": 12.1, "notes_on_the_results": {"doubts": ["An approximate top stands in for its transition state, so its rate is rough.", "Its top is a saddle that a separate search of ours found, and wasn't converged again here."]}}, "log10_rate_of_the_fastest_reaction_per_site_per_second": {"r²SCAN+rVV10": [3.3, 2.4, 1.7], "rev-vdW-DF2": [2.8, 2.0, 1.4], "optB88-vdW": [5.1, 4.1, 3.2], "HSE06-D3(BJ)": [3.3, 2.3, 1.7], "ωB97M-V": [3.7, 2.6, 2.0], "spread": [2.3, 2.1, 1.8]}}}, "inhibitor_layers": {"O-covered Ru": {"form": "a layer of SiC₃H₉ and C₂H₆N from SiMe₃(NMe₂), held by Si–O bonds (SiMe₃(NMe₂) → SiC₃H₉* + C₂H₆N*)", "molecules_in_the_cell": 2, "molecules_per_nm2": 1.1, "height_Å": 3.8, "bonds_to_the_face_of_its_largest_fragment": {"Si–O": {"for_each_molecule": 1.0, "mean_Å": 1.68}}, "share_of_the_face_hidden_from_above": 0.61, "widest_opening_from_above_Å": 3.3, "widest_opening_with_one_missing_Å": 7.5, "energy_of_adding_the_first_eV": {"r²SCAN+rVV10": -2.33, "rev-vdW-DF2": -1.96, "optB88-vdW": -2.05, "spread": "0.37 eV (16%)"}, "loss_by_heat": {"equation": "C₃H₉Si* → CH₃* + C₂H₆Si*", "doubts": ["Only the scission of one of each molecule's Si–C bonds was searched. Its other bonds may part far sooner.", "Some of these results are doubtful; see the notes after them."], "top_eV": {"r²SCAN+rVV10": 0.99, "rev-vdW-DF2": 1.04, "optB88-vdW": 1.17, "spread": "0.18 eV (18%)"}, "reaction_energy_eV": {"r²SCAN+rVV10": 0.81, "rev-vdW-DF2": 0.87, "optB88-vdW": 1.05, "spread": "0.24 eV (30%)"}, "vibrations": "calculated and estimated", "log10_rate_of_crossing_its_top_per_molecule_per_second": {"r²SCAN+rVV10": [3.6, 5.7, 7.0], "rev-vdW-DF2": [3.2, 5.3, 6.7], "optB88-vdW": [1.9, 4.3, 5.9], "spread": [1.7, 1.4, 1.1]}, "notes_on_the_results": {"doubts": ["By r²SCAN+rVV10 at 400 °C its product mostly falls back, so its rate of crossing is an upper limit on its decomposing by this path.", "In C₃H₉Si* → CH₃* + C₂H₆Si* nothing was followed to the gas. Its products lie where the path ended, which may be far above their lowest places. So the molecule may decompose nearly as fast as it crosses that top."]}}}, "SiO₂": {"form": "a layer of SiC₃H₉ from SiMe₃(NMe₂), held by Si–O bonds, in place of some of the face's H (SiMe₃(NMe₂) + H* → SiC₃H₉* + C₂H₇N)", "molecules_in_the_cell": 4, "molecules_per_nm2": 2.8, "height_Å": 3.1, "bonds_to_the_face": {"Si–O": {"for_each_molecule": 1.0, "mean_Å": 1.67}}, "share_of_the_face_hidden_from_above": 0.79, "widest_opening_from_above_Å": 3.2, "widest_opening_with_one_missing_Å": 5.1, "face's_protons_left_in_the_cell": {"O–H": 2}, "energy_of_adding_the_first_eV": {"r²SCAN+rVV10": -1.06, "rev-vdW-DF2": -0.97, "optB88-vdW": -1.11, "HSE06-D3(BJ)": -1.12, "ωB97M-V": -1.06, "spread": "0.15 eV (14%)"}, "loss_by_heat": {"equation": "C₃H₉OSi* + H* → C₃H₁₀OSi", "doubts": ["Some of these results are doubtful; see the notes after them."], "top_eV": {"r²SCAN+rVV10": 1.49, "rev-vdW-DF2": 1.39, "optB88-vdW": 1.46, "HSE06-D3(BJ)": 1.59, "ωB97M-V": 1.52, "spread": "0.20 eV (13%)"}, "reaction_energy_with_the_by_product_in_the_gas_eV": {"r²SCAN+rVV10": 2.16, "rev-vdW-DF2": 1.95, "optB88-vdW": 2.21, "HSE06-D3(BJ)": 2.31, "ωB97M-V": 2.17, "spread": "0.36 eV (17%)"}, "vibrations": "calculated and estimated", "log10_rate_per_molecule_per_second": {"r²SCAN+rVV10": [-1.4, 2.0, 4.1], "rev-vdW-DF2": [-0.4, 2.7, 4.7], "optB88-vdW": [-1.5, 2.2, 4.3], "HSE06-D3(BJ)": [-2.5, 1.3, 3.5], "ωB97M-V": [-1.7, 1.8, 3.9], "spread": [2.1, 1.4, 1.2]}, "notes_on_the_results": {"doubts": ["Its top has no imaginary vibration among the atoms that were moved, so it's very flat, or needs more of the face to move.", "A path with a saddle 0.28 eV lower was passed over, for its poorer product or its other stages.", "The step C₃H₉OSi* + H* → C₃H₁₀OSi uses up a cell's 2 remaining acidic H, so by itself it can take at most 2 of its 4 molecules, and only thins the layer.", "The layer is crowded, in that its weakest molecule gains 0.4 eV less than a lone one in r²SCAN+rVV10. Any one molecule's loss can relieve that, so a fast loss may only thin the layer."]}}, "loss_by_H₂": {"equation": "C₃H₉Si* + H₂ → C₃H₁₀Si + H*", "doubts": ["Some of these results are doubtful; see the notes after them."], "top_eV": {"r²SCAN+rVV10": 2.46, "rev-vdW-DF2": 2.38, "optB88-vdW": 2.44, "HSE06-D3(BJ)": 2.45, "ωB97M-V": 2.59, "spread": "0.21 eV (9%)"}, "reaction_energy_with_the_by_product_in_the_gas_eV": {"rev-vdW-DF2": 1.13, "optB88-vdW": 1.4, "HSE06-D3(BJ)": 1.21, "ωB97M-V": 1.29}, "vibrations": "calculated", "log10_rate_per_molecule_per_second": {"rev-vdW-DF2": [-19.4, -14.2, -10.9], "optB88-vdW": [-20.0, -14.7, -11.3], "HSE06-D3(BJ)": [-14.7, -11.3], "ωB97M-V": [-21.4, -15.8, -12.2]}, "notes_on_the_results": {"doubts": ["The layer is crowded, in that its weakest molecule gains 0.4 eV less than a lone one in r²SCAN+rVV10. Any one molecule's loss can relieve that, so a fast loss may only thin the layer."]}}}}, "precursor_on_a_full_layer": {"O-covered Ru": {"note": "These take the layer as given, though r²SCAN+rVV10 doesn't show it to stay at 250 or 400 or 550 °C.", "cell": "1.76 nm², with 163 atoms in the slab and its layer, 2×2 k-points and a cutoff of 540 eV", "doubts": ["Some of these results are doubtful; see the notes after them."], "not_searched": ["No further reaction was searched, since in the learned potential the precursor reacts freely with the face itself."], "whole_molecule": {"held_by": "bonding of its Mo to the face's O, bonding of its Mo to the face's Ru and bonding of its Cl to the face's Ru", "shortest_distances_Å": {"its Cl to the face's Ru": 2.41, "its Mo to the face's Ru": 2.78, "its Mo to the face's O": 2.08}, "height_of_its_Mo_above_the_undisturbed_layer's_highest_heavy_atom_Å": -1.3, "bader_charge_of_the_bound_molecule_e": -0.97, "binding_energy_eV": {"r²SCAN+rVV10": -4.31, "rev-vdW-DF2": -3.52, "optB88-vdW": -3.55, "spread": "0.79 eV (18%)"}, "vibrations": "estimated", "desorption": {"log10_prefactor_per_second_at_400_C": 18.8, "log10_rate_constant_per_second": {"r²SCAN+rVV10": [-21.9, -12.9, -7.1], "rev-vdW-DF2": [-14.4, -7.0, -2.3], "optB88-vdW": [-14.7, -7.2, -2.5], "spread": [7.5, 5.9, 4.8]}}}, "fastest_reaction_by_r²SCAN+rVV10_at_400_C": {"equation": "MoCl₅ → MoCl₄* + Cl*", "doubts": ["Some of these results are doubtful; see the notes after them."], "sort": "scission of its Mo–Cl bond", "lengths_at_its_top_Å": {"Mo–Cl, parting": 2.98}, "barrier_eV": {"r²SCAN+rVV10": 0.4, "rev-vdW-DF2": 0.39, "optB88-vdW": 0.4, "spread": "0.01 eV (3%)"}, "top_eV": {"r²SCAN+rVV10": -3.91, "rev-vdW-DF2": -3.13, "optB88-vdW": -3.15, "spread": "0.78 eV (20%)"}, "reaction_energy_eV": {"r²SCAN+rVV10": -4.82, "rev-vdW-DF2": -3.9, "optB88-vdW": -3.89, "spread": "0.93 eV (19%)"}, "vibrations": "from the clean face and estimated", "log10_prefactor_per_second_at_400_C": 13.2, "notes_on_the_results": {"doubts": ["The search moved inhibitors by up to 2.4 Å across the face, and the energies include that. No barrier to those moves was calculated, so the layer may block more than this shows."]}}, "log10_rate_of_the_fastest_reaction_per_site_per_second": {"r²SCAN+rVV10": [4.1, 3.8, 3.4], "rev-vdW-DF2": [3.7, 3.1, 2.7], "optB88-vdW": [3.3, 2.8, 2.4], "spread": [0.8, 1.0, 1.0]}, "other_reactions": [{"equation": "MoCl₅ → its products* (Mo–Cl parted)", "doubts": ["Some of these results are doubtful; see the notes after them."], "r²SCAN+rVV10": {"reaction_energy_eV": -3.33}, "notes_on_the_results": {"doubts": ["No barrier was found.", "At 400 °C its product mostly falls back.", "That nothing hinders its way from the gas is the learned potential's finding alone."]}}], "notes_on_the_results": {"doubts": ["The search moved inhibitors by up to 2.3 Å across the face, and the energies include that. No barrier to those moves was calculated, so the layer may block more than this shows."]}}, "SiO₂": {"note": "These take the layer as given, though r²SCAN+rVV10 doesn't show it to stay at 400 or 550 °C.", "cell": "1.45 nm², with 149 atoms in the slab and its layer, 1×1 k-points and a cutoff of 540 eV", "not_searched": ["The clean face's reaction MoCl₅ → MoCl₄* + Cl* wasn't searched here."], "whole_molecule": {"held_by": "no bond or hydrogen bond, going by distances", "shortest_distances_Å": {"its Cl to an inhibitor's H": 2.87}, "height_of_its_Mo_above_the_undisturbed_layer's_highest_heavy_atom_Å": 1.3, "bader_charge_of_the_bound_molecule_e": -0.01, "binding_energy_eV": {"r²SCAN+rVV10": -0.56, "rev-vdW-DF2": -0.51, "optB88-vdW": -0.76, "HSE06-D3(BJ)": -0.73, "spread": "0.25 eV (45%)"}, "vibrations": "estimated", "desorption": {"log10_rate_constant_per_second": {"r²SCAN+rVV10": [12.5, "at once", "at once"], "rev-vdW-DF2": [13.0, "at once", "at once"], "optB88-vdW": [10.6, 12.0, 12.8], "HSE06-D3(BJ)": [10.9, 12.2, 12.9], "spread": [2.4, null, null]}}}, "fastest_reaction_by_r²SCAN+rVV10_at_400_C": {"equation": "O–[C₃H₉Si]* + MoCl₅ → O–MoCl₄* + [C₃H₉Si]Cl, where the inhibitor's group is in square brackets", "sort": "an attack across the Si–O bond that anchors the inhibitor", "lengths_at_its_top_Å": {"Si–O, parting": 2.84, "Si–Cl, forming": 3.61, "Mo–O, forming": 1.97}, "barrier_eV": {"r²SCAN+rVV10": 1.67, "rev-vdW-DF2": 1.73, "optB88-vdW": 1.61, "HSE06-D3(BJ)": 1.74, "spread": "0.13 eV (8%)"}, "top_eV": {"r²SCAN+rVV10": 1.11, "rev-vdW-DF2": 1.22, "optB88-vdW": 0.86, "HSE06-D3(BJ)": 1.01, "spread": "0.36 eV (32%)"}, "reaction_energy_with_the_by_product_in_the_gas_eV": {"r²SCAN+rVV10": 0.11, "rev-vdW-DF2": 0.23, "optB88-vdW": 0.24, "HSE06-D3(BJ)": 0.0, "spread": "0.24 eV (218%)"}, "desorption_barrier_of_the_by_product_eV": {"r²SCAN+rVV10": 0.28, "rev-vdW-DF2": 0.19, "optB88-vdW": 0.57, "HSE06-D3(BJ)": 0.31, "spread": "0.38 eV (136%)"}, "vibrations": "estimated", "log10_prefactor_per_second_at_400_C": 12.2}, "log10_rate_of_the_fastest_reaction_per_site_per_second": {"r²SCAN+rVV10": [-12.0, -9.5, -7.8], "rev-vdW-DF2": [-13.1, -10.3, -8.5], "optB88-vdW": [-9.6, -7.6, -6.3], "HSE06-D3(BJ)": [-11.1, -8.7, -7.2], "spread": [3.5, 2.7, 2.2]}, "other_reactions": [{"equation": "O–H* + MoCl₅ → O–MoCl₄* + HCl", "doubts": ["Some of these results are doubtful; see the notes after them."], "r²SCAN+rVV10": {"top_eV": 1.68, "reaction_energy_with_the_by_product_in_the_gas_eV": 0.57}, "notes_on_the_results": {"doubts": ["Its saddle wasn't followed down to the reactants and the products."]}}]}}, "precursor_on_a_layer_with_one_molecule_missing": {"O-covered Ru": {"note": "These take the layer as given, though r²SCAN+rVV10 doesn't show it to stay at 250 or 400 or 550 °C.", "cell": "1.76 nm², with 141 atoms in the slab and its layer, 2×2 k-points and a cutoff of 540 eV", "not_searched": ["No further reaction was searched, since in the learned potential the precursor reacts freely with the face itself."], "whole_molecule": {"held_by": "bonding of its Mo to the face's O, bonding of its Mo to the face's Ru and bonding of its Cl to the face's Ru", "shortest_distances_Å": {"its Cl to the face's Ru": 2.42, "its Mo to the face's Ru": 2.76, "its Mo to the face's O": 2.08}, "height_of_its_Mo_above_the_undisturbed_layer's_highest_heavy_atom_Å": -1.0, "bader_charge_of_the_bound_molecule_e": -0.86, "binding_energy_eV": {"r²SCAN+rVV10": -4.69, "rev-vdW-DF2": -3.92, "optB88-vdW": -3.97, "spread": "0.77 eV (16%)"}, "vibrations": "estimated", "desorption": {"log10_prefactor_per_second_at_400_C": 18.8, "log10_rate_constant_per_second": {"r²SCAN+rVV10": [-25.6, -15.7, -9.5], "rev-vdW-DF2": [-18.2, -10.0, -4.7], "optB88-vdW": [-18.7, -10.3, -5.0], "spread": [7.4, 5.7, 4.8]}}}, "fastest_reaction_by_r²SCAN+rVV10_at_400_C": {"equation": "MoCl₅ → MoCl₄* + Cl*", "doubts": ["Some of these results are doubtful; see the notes after them."], "sort": "scission of its Mo–Cl bond", "lengths_at_its_top_Å": {"Mo–Cl, parting": 2.89}, "barrier_eV": {"r²SCAN+rVV10": 0.43, "rev-vdW-DF2": 0.34, "optB88-vdW": 0.43, "spread": "0.09 eV (21%)"}, "top_eV": {"r²SCAN+rVV10": -4.26, "rev-vdW-DF2": -3.58, "optB88-vdW": -3.54, "spread": "0.72 eV (17%)"}, "reaction_energy_eV": {"r²SCAN+rVV10": -5.07, "rev-vdW-DF2": -4.18, "optB88-vdW": -4.16, "spread": "0.91 eV (18%)"}, "vibrations": "from the clean face and estimated", "log10_prefactor_per_second_at_400_C": 13.2, "notes_on_the_results": {"doubts": ["By r²SCAN+rVV10 at 400 °C its product mostly falls back, so its rate rests on the assumed further step, and would be higher if that is quicker.", "Its saddle wasn't followed down to the reactants and the products.", "Other bonds changed too, or an inhibitor was pushed up, and the energies include that."]}}, "log10_rate_of_the_fastest_reaction_per_site_per_second": {"r²SCAN+rVV10": [3.7, 3.1, 2.7], "rev-vdW-DF2": [2.7, 2.2, 2.0], "optB88-vdW": [2.0, 1.7, 1.5], "spread": [1.7, 1.4, 1.2]}, "other_reactions": [{"equation": "MoCl₅ → its products* (Mo–Cl parted)", "doubts": ["Some of these results are doubtful; see the notes after them."], "r²SCAN+rVV10": {"reaction_energy_eV": -4.57}, "notes_on_the_results": {"doubts": ["No barrier was found.", "At 400 °C its product mostly falls back.", "That nothing hinders its way from the gas is the learned potential's finding alone.", "The search moved inhibitors by up to 1.7 Å across the face, and the energies include that. No barrier to those moves was calculated, so the layer may block more than this shows."]}}]}, "SiO₂": {"note": "These take the layer as given, though r²SCAN+rVV10 doesn't show it to stay at 400 or 550 °C.", "cell": "1.45 nm², with 137 atoms in the slab and its layer, 1×1 k-points and a cutoff of 540 eV", "not_searched": ["The clean face's reaction MoCl₅ → MoCl₄* + Cl* wasn't searched here."], "whole_molecule": {"held_by": "no bond or hydrogen bond, going by distances", "shortest_distances_Å": {"its Cl to the face's Si": 3.53}, "height_of_its_Mo_above_the_undisturbed_layer's_highest_heavy_atom_Å": 0.4, "bader_charge_of_the_bound_molecule_e": 0.0, "binding_energy_eV": {"r²SCAN+rVV10": -0.66, "rev-vdW-DF2": -0.58, "optB88-vdW": -0.86, "HSE06-D3(BJ)": -0.81, "spread": "0.28 eV (42%)"}, "vibrations": "estimated", "desorption": {"log10_prefactor_per_second_at_400_C": 16.5, "log10_rate_constant_per_second": {"r²SCAN+rVV10": [11.6, 12.7, "at once"], "rev-vdW-DF2": [12.4, "at once", "at once"], "optB88-vdW": [9.6, 11.2, 12.2], "HSE06-D3(BJ)": [10.1, 11.6, 12.5], "spread": [2.8, null, null]}}}, "fastest_reaction_by_r²SCAN+rVV10_at_400_C": {"equation": "O–H* + MoCl₅ → O–MoCl₄* + HCl", "sort": "exchange of its Cl with the face's O–H", "lengths_at_its_top_Å": {"O–H, parting": 1.31, "H–Cl, forming": 1.47, "Mo–O, forming": 1.99}, "barrier_eV": {"r²SCAN+rVV10": 0.84, "rev-vdW-DF2": 0.98, "optB88-vdW": 0.98, "HSE06-D3(BJ)": 1.0, "spread": "0.16 eV (19%)"}, "top_eV": {"r²SCAN+rVV10": 0.18, "rev-vdW-DF2": 0.41, "optB88-vdW": 0.12, "HSE06-D3(BJ)": 0.19, "spread": "0.29 eV (161%)"}, "reaction_energy_with_the_by_product_in_the_gas_eV": {"r²SCAN+rVV10": 0.12, "rev-vdW-DF2": 0.32, "optB88-vdW": 0.11, "HSE06-D3(BJ)": 0.03, "spread": "0.29 eV (242%)"}, "vibrations": "calculated and from the clean face and estimated", "log10_prefactor_per_second_at_400_C": 12.1, "notes_on_the_results": {"doubts": ["In DFT its products didn't keep the equation's bonds while they lay together on the surface, so only their energy apart is given."]}}, "log10_rate_of_the_fastest_reaction_per_site_per_second": {"r²SCAN+rVV10": [-2.1, -1.8, -1.5], "rev-vdW-DF2": [-4.3, -3.5, -3.0], "optB88-vdW": [-1.5, -1.3, -1.2], "HSE06-D3(BJ)": [-2.2, -1.9, -1.6], "spread": [2.8, 2.2, 1.8]}, "other_reactions": [{"equation": "O–[C₃H₉Si]* + MoCl₅ → O–MoCl₄* + [C₃H₉Si]Cl, where the inhibitor's group is in square brackets", "doubts": ["Some of these results are doubtful; see the notes after them."], "r²SCAN+rVV10": {"top_eV": 1.19, "reaction_energy_with_the_by_product_in_the_gas_eV": -0.05}, "notes_on_the_results": {"doubts": ["Its saddle wasn't followed down to the reactants and the products."]}}]}}, "comparison": {"about": "These are calculated steps on ideal slabs, and no forecast of whether or where a film grows, even where the methods agree. A rule that we built on such steps called 22 of 50 published cases of selective deposition rightly (44%), where always saying “no selectivity” gets 25. What follows comes from the same states as the rates above. The precursor's uptake is how often an empty site gains it for at least a second. Where the bound molecule stays that long, every collision is assumed to count, less any that a calculated saddle before that state turns back. Otherwise it's the collisions times the chance of its likeliest reaction that leaves its central atom there. It has a range where a product can fall back or carry that atom off, or where the whole molecule, if it ignored its neighbours, would fill most sites but leaves within a second, as the further step that uses that state up takes a second or no time. Where r²SCAN+rVV10 has a by-product leave within that second, its calculated exit is the further step, and gives no range. By our own criterion the inhibitor stays where a lone molecule takes the layer's form within 100 s at 100 Pa, and then can't return to the gas within a second. A form that loses an H to a metal, or an acidic one to a bare metallic nitride's N or a metal's adsorbed O (whose hop to the metal is assumed), stays instead unless it's over 0.2 eV uphill in free energy, with that H adsorbed or gone as H₂ at 0.1 Pa, and always where we lack the H's energy. The layer is then taken to be complete, unless heat removes one of its molecules, or takes one over the top of a scission on a metal (other than a β hydrogen's), within a second, which may only thin it, and the precursor then has no rate. Nor has it where a form that wouldn't last crosses such a top, or loses one of two fragments other than H, sooner than it returns to the gas. Otherwise, where no form stays the surface is taken to be clean, though a few molecules may still break there, and where only another form does, whose layer wasn't calculated, the precursor has no rate. A layer is full by our own cut-off on what a further molecule gains, and a missing molecule's site is as it was before the inhibitor came. Further bonds, cross-links and reactions of a molecule's leftover ligands are left out, and only a few sorts of loss were searched. A form that has given off a by-product is assumed not to return, though on a hydroxylated oxide it might, by taking a neighbouring OH's proton.", "the_inhibitor's_fate": {"O-covered Ru": {"note": "These leave out a possible way of decomposing, which wasn't searched.", "r²SCAN+rVV10": ["thins or decomposes", "thins or decomposes", "thins or decomposes"], "rev-vdW-DF2": ["thins or decomposes", "thins or decomposes", "thins or decomposes"], "optB88-vdW": ["thins or decomposes", "thins or decomposes", "thins or decomposes"]}, "SiO₂": {"r²SCAN+rVV10": ["stays", "is thinned by heat", "is thinned by heat"], "rev-vdW-DF2": ["stays", "is thinned by heat", "is thinned by heat"], "optB88-vdW": ["stays", "is thinned by heat", "is thinned by heat"], "HSE06-D3(BJ)": ["stays", "is thinned by heat", "is thinned by heat"], "ωB97M-V": ["stays", "is thinned by heat", "is thinned by heat"]}}, "log10_of_the_precursor's_uptake_on_O-covered Ru_over_that_on_SiO₂": {"without the inhibitor": {"r²SCAN+rVV10": [1.0, 1.8, 2.2], "rev-vdW-DF2": [2.0, 2.5, 2.8], "optB88-vdW": [0.0, 0.4, 1.0], "spread": [2.0, 2.1, 1.8]}}, "at_400_C": {"the inhibitor": "By r²SCAN+rVV10, on O-covered Ru the inhibitor thins or decomposes, and on SiO₂ it is thinned by heat. On O-covered Ru heat breaks up a better-held molecule of the layer in very roughly 10^-6 s (C₃H₉Si* → CH₃* + C₂H₆Si*, +0.8 eV), though its fragments may rejoin. What that leaves can differ from the calculated gap. On SiO₂ the inhibitor's own barrier is rough, as its top is no saddle. On SiO₂ heat removes a better-held molecule of the layer in very roughly 10^-2 s (C₃H₉OSi* + H* → C₃H₁₀OSi, +2.2 eV), but that uses up the acidic H, and so only thins it. What that leaves can differ from the calculated gap.", "without the inhibitor": "By r²SCAN+rVV10, on O-covered Ru the precursor binds by 4.3 eV and stays, and is assumed to be taken up at every collision, which is an upper limit, as any barrier on its way in is left out. On SiO₂ the precursor is taken up by reacting (O–H* + MoCl₅ → O–MoCl₄* + HCl), at about 10^2 s⁻¹. On SiO₂ that reaction may have an easier way than the one that is given, so the rate may be too low. Its calculated uptake is at least tenfold faster on O-covered Ru by r²SCAN+rVV10 and rev-vdW-DF2, but within tenfold on the two by optB88-vdW. It's over 1 s⁻¹ on both by all 3 methods."}}}